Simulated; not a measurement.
{"what": "The least recoil energy that knocks CuH off a surface, as in sputtering and in the ion step of plasma atomic layer etching", "surface": "bare Cu(111), then modified (added H: 1 in the cell, or 1.5 per nm²)", "kick": "It's given to the group CuH, led by its Cu, with ligands that it shared with its neighbours, along the outward normal.", "series": "Other records change the material, its ending, the modifier, its coverage, the kicked atoms or the angle.", "method": "Born–Oppenheimer molecular dynamics in plane-wave PAW DFT, with r²SCAN in VASP, a cutoff of 400 eV and no dipole correction. It has a shifted 2×2 mesh, Gaussian smearing of 0.2 eV, whose free energy it follows, and the PAW files Cu and H.", "search": "The kicked atoms are given one common velocity, and the rest start still, at 0 K. Velocity Verlet moves them on VASP's forces, with no thermostat and a time step that keeps each move under about 0.1 Å. As bonds stretch, the electrons are solved again from spin-polarised starts, and a lower state is taken. A trial near the threshold then goes back to about where that state became the lower. The energy that it still gains is added to the outward motion of the kicked atoms and their ligands. A trial ends once the leading atom has turned back, or has come clear, with whatever it carries, by 2.5 Å more than the covalent radii's sum and at least 4 Å, or by 0.8 Å less once it's over the whole slab and pulled by under 0.2 eV/Å. One that does neither in 1.6 ps or 700 steps, or that nears the slab's next image, counts as not leaving. One that is clear counts as leaving if it has energy to spare. That is its kinetic energy along the normal, less the binding that remains and the numerical drift of the total energy, of which a hot molecule, or one with atoms that weren't kicked, is charged only its rise's share. The binding comes from the slab and the fragment calculated apart, each neutral and as it stands. Kicks are tried until one that takes it off and one that doesn't lie within 6%. That assumes that a stronger kick never does less, which can fail where the atom runs into others or can take them with it. Where that seemed likely, a weaker kick was tried too.", "limits": "This is one site and one direction, and counts only the first flight. What leaves is taken to be neutral, and the electrons stay in their lowest state that was found. Their total spin is free to change, which a real flight may be too quick for, and would then cost more. There are no vibrations, which would spread the threshold, and no spin–orbit coupling, which would lower it for a heavy open-shell atom. It isn't the ion energy at which sputtering begins, since an ion passes on only part of its energy, and that has to be turned outwards.", "check_against_measurements": "Three thresholds in r²SCAN were checked against electron-beam damage. A threshold's largest part is the energy to free an atom, which was checked by 24 elements' cohesive energies, without zero-point or spin–orbit terms. In r²SCAN those are a mean of 0.36 eV (6%) off, and the differences between elements 0.51 eV (25%), of which 94% have the right sign. The three thresholds meet the marks that were set beforehand, but those differences miss theirs, of 20%, so a comparison between elemental solids is rough. Cu's own cohesive energy is 3.86 eV, 10.7% over the measured one (Kittel, 2005). Its bonds to other elements weren't checked.", "slab": "Cu₆₀H, over 66 Å². The slab was cut from the bulk crystal, with 5 atomic layers. The lowest 2 are held at the bulk's places. The modified layer is the lowest, in r²SCAN+rVV10 in our DFT code, of those that learned potentials proposed after 7,068 trial structures. A plasma leaves a layer that is less ordered, and often thicker. Its lattice is r²SCAN+rVV10's, from our DFT code. Its free atoms were relaxed in r²SCAN in VASP, to a largest force of 0.03 eV/Å.", "threshold_in_r²SCAN": {"eV": 4.73, "between_eV": [4.603, 4.856], "found": "as the middle of those two kicks, to within 2.7%", "the_Cu_leaves_just_above_it_as": "CuH", "ratio_to_the_frozen_removal_energy": 0.98}, "the_kicked_atoms": {"about": "In r²SCAN, before the kick. Bonds are judged by distance, up to 1.25 times the covalent radii's sum, but none is counted between a compound's cations, and only one for an H on a non-metal. Bader's charges scatter by about 0.1 e between like atoms.", "kicked_mass_Da": 64.6, "depth_of_the_Cu_under_the_highest_atom_Å": 0.96, "bonds_to_the_rest_Å": {"Cu–Cu": [2.51, 2.51, 2.51, 2.52, 2.52, 2.53, 2.53, 2.55, 2.55], "H–Cu": [1.73, 1.73]}, "bonds_within_the_group_Å": {"Cu–H": [1.74]}, "Bader_charges_e": {"the_kicked_Cu": 0.07, "the_whole_group": -0.2, "mean_of_the_atoms_that_hold_it": {"Cu": 0.01}}}, "frozen_removal_energy": {"about": "The energy to take the kicked atoms far away with every atom frozen, theirs and the slab's, as single points on the r²SCAN structure. The slab and the free atoms are each neutral, and each the lowest that a few starting spins led to. The other methods start from r²SCAN's electronic states, and only rVV10 has long-range dispersion. Nothing relaxes, so it's more than a desorption energy.", "eV": {"r²SCAN": 4.83, "r²SCAN+rVV10": 5.13, "PBEsol": 5.0, "RPBE": 3.42}, "the_methods": "agree that it costs energy", "spread_eV": 1.71, "spread_%_of_r²SCAN's": 35.5, "moments_in_r²SCAN_μB": {"free CuH": 0, "the slab that is left": 0.0}}, "trials_in_r²SCAN": [{"kick_eV": 3.913, "outcome": "the Cu turned back", "after_fs": 190, "steps_calculated": 87, "highest_rise_of_the_group's_centre_Å": 2.84, "drift_of_the_total_energy_%_of_the_kick": 1.3}, {"kick_eV": 4.603, "outcome": "the Cu turned back", "after_fs": 413, "steps_calculated": 218, "highest_rise_of_the_group's_centre_Å": 4.11, "drift_of_the_total_energy_%_of_the_kick": 4.6}, {"kick_eV": 4.856, "outcome": "CuH leaves", "after_fs": 205, "steps_calculated": 96, "highest_rise_of_the_group's_centre_Å": 4.13, "kinetic_energy_along_the_normal_eV": 0.3, "binding_that_remains_eV": 0.12, "spare_eV": 0.11, "drift_of_the_total_energy_%_of_the_kick": 1.3}, {"kick_eV": 5.481, "outcome": "CuH leaves", "after_fs": 164, "steps_calculated": 80, "highest_rise_of_the_group's_centre_Å": 4.22, "kinetic_energy_along_the_normal_eV": 0.91, "binding_that_remains_eV": 0.11, "spare_eV": 0.74, "drift_of_the_total_energy_%_of_the_kick": 1.1}, {"kick_eV": 7.065, "outcome": "Cu leaves", "kicked_atoms_that_the_Cu_left_behind": ["H"], "after_fs": 124, "steps_calculated": 71, "highest_rise_of_the_group's_centre_Å": 4.24, "kinetic_energy_along_the_normal_eV": 2.08, "binding_that_remains_eV": 0.12, "spare_eV": 1.92, "gained_by_changes_of_spin_state_eV": 0.03, "drift_of_the_total_energy_%_of_the_kick": 0.5}], "the_slowest_flight_that_left": {"about": "In r²SCAN, after the kick of 4.856 eV. The rise, the kinetic energy and the pull are along the normal, for the centre of mass of the kicked atoms with any ligands that hung on them, less any that have broken away. Their moment is that within the PAW spheres, which hold only part of it.", "columns": ["fs", "rise_Å", "kinetic_energy_eV", "the_cell's_potential_energy_eV", "pull_back_eV_per_Å", "moment_μB"], "rows": [[13.99, 0.52, 4.43, 0.34, 1.2, 0.0], [29.39, 1.07, 3.9, 0.99, 1.05, 0.0], [44.79, 1.56, 3.05, 1.74, 1.95, 0.0], [62.39, 2.05, 2.19, 2.6, 1.45, 0.0], [82.19, 2.51, 1.46, 3.36, 1.47, 0.0], [110.79, 3.03, 0.81, 4.01, 0.79, 0.0], [145.28, 3.5, 0.49, 4.23, 0.5, 0.0], [192.39, 4.01, 0.33, 4.35, 0.26, 0.0]], "hardest_pull_eV_per_Å": 1.98, "at_a_rise_of_Å": 1.5, "as_CuH_comes_clear": {"angle_from_the_normal_deg": 21, "kinetic_energy_of_its_sideways_motion_eV": 0.05, "kinetic_energy_of_its_rotation_and_vibration_eV": 0.0, "kinetic_energy_of_the_slab_eV": 0.12, "largest_move_of_an_atom_of_the_slab_Å": 0.19}}, "tests_of_the_method": {"The frozen removal energy in r²SCAN on a shifted 4×4 mesh": {"eV": 4.93, "difference_eV": 0.09, "difference_%": 1.9}}, "structure": {"about": "In Å, with atoms counted from 0.", "cell": [[8.721, 0.0, 0.0], [-4.36, 7.553, 0.0], [0.0, 0.0, 23.2]], "symbols": ["Cu", "Cu", "Cu", "Cu", "Cu", "Cu", "Cu", "Cu", "Cu", "Cu", "Cu", "Cu", "Cu", "Cu", "Cu", "Cu", "Cu", "Cu", "Cu", "Cu", "Cu", "Cu", "Cu", "Cu", "Cu", "Cu", "Cu", "Cu", "Cu", "Cu", "Cu", "Cu", "Cu", "Cu", "Cu", "Cu", "Cu", "Cu", "Cu", "Cu", "Cu", "Cu", "Cu", "Cu", "Cu", "Cu", "Cu", "Cu", "Cu", "Cu", "Cu", "Cu", "Cu", "Cu", "Cu", "Cu", "Cu", "Cu", "Cu", "Cu", "H"], "positions": [[-1.454, 2.518, 2.0], [-1.454, 5.035, 2.0], [-3.634, 6.294, 2.0], [0.727, 1.259, 2.0], [0.727, 3.776, 2.0], [2.907, 0.0, 2.0], [2.907, 2.518, 2.0], [2.907, 5.035, 2.0], [0.727, 6.294, 2.0], [5.087, 1.259, 2.0], [5.087, 3.776, 2.0], [7.267, 0.0, 2.0], [-0.727, 1.259, 4.056], [-0.727, 3.776, 4.056], [-2.907, 5.035, 4.056], [1.454, 0.0, 4.056], [1.454, 2.518, 4.056], [-0.727, 6.294, 4.056], [3.634, 1.259, 4.056], [3.634, 3.776, 4.056], [1.454, 5.035, 4.056], [5.814, 0.0, 4.056], [5.814, 2.518, 4.056], [3.634, 6.294, 4.056], [-0.001, 0.003, 6.107], [0.002, 2.516, 6.129], [-2.183, 3.773, 6.108], [-2.18, 6.293, 6.103], [2.178, 1.261, 6.109], [0.003, 5.035, 6.107], [4.364, -0.001, 6.109], [4.361, 2.517, 6.124], [2.181, 3.777, 6.121], [2.179, 6.294, 6.129], [6.541, 1.259, 6.121], [4.359, 5.031, 6.108], [-3.634, 6.296, 8.156], [0.733, 1.249, 8.211], [-1.453, 2.522, 8.194], [-1.451, 5.036, 8.156], [2.908, 0.002, 8.158], [0.728, 3.782, 8.192], [0.715, 6.294, 8.211], [5.087, 1.258, 8.191], [2.906, 2.517, 8.191], [2.911, 5.037, 8.194], [7.272, 0.004, 8.192], [5.094, 3.789, 8.205], [-2.905, 5.038, 10.256], [1.453, -0.008, 10.275], [-0.729, 1.255, 10.243], [-0.722, 3.764, 10.229], [-0.733, 6.29, 10.275], [1.452, 2.514, 10.237], [1.451, 5.031, 10.243], [5.812, -0.003, 10.236], [3.637, 1.264, 10.228], [3.631, 3.774, 10.237], [3.621, 6.292, 10.229], [5.814, 2.514, 10.237], [-2.181, 6.292, 11.22]], "held_atoms": [0, 1, 2, 3, 4, 5, 6, 7, 8, 9, 10, 11, 12, 13, 14, 15, 16, 17, 18, 19, 20, 21, 22, 23], "kicked_atoms": [48, 60], "direction_of_the_kick": [0, 0, 1], "moves_of_over_0.2_Å_by_the_end_of_the_trial_at_4.856_eV": {"Cu 48": [0.17, 0.3, 4.17], "H 60": [-0.31, -0.53, 1.91]}}, "run_times": ["r²SCAN relaxation in VASP (61 atoms): 2,355 s on 32 vCPUs (AMD EPYC).", "single point in VASP (r²SCAN), 7 runs (59 to 61 atoms): 512 to 1,431 s each on 32 vCPUs (AMD EPYC, Intel Xeon).", "single points of a free atom or molecule in VASP, in several spin states (r²SCAN), 4 runs (1 to 2 atoms): 75 to 133 s each on 16 vCPUs (AMD EPYC).", "a leg of a r²SCAN trajectory in VASP, 13 runs (61 atoms): 534 to 4,776 s each on 32 vCPUs (AMD EPYC, Intel Xeon).", "single points in VASP (r²SCAN, r²SCAN+rVV10, PBEsol, RPBE), 2 runs (59 to 61 atoms): 352 to 534 s each on 32 vCPUs (AMD EPYC).", "single points of a free atom or molecule in VASP, in several spin states (r²SCAN, r²SCAN+rVV10, PBEsol, RPBE) (2 atoms): 109 s on 16 vCPUs (Intel Xeon).", "r²SCAN single point in VASP, with Bader's charges by critic2 (61 atoms): 464 s on 32 vCPUs (AMD EPYC)."]}